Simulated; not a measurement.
{"formula": "Tl2VF5", "space_group": "C2/c", "property": "altermagnetism and spin splitting", "method": {"name": "r²SCAN+U (U = 1 eV on V)", "program": "dft", "known_error": "Its classing of a given order agreed with a second analysis for all 137 antiferromagnets in our tests, and r²SCAN overstated the largest splitting by 40% in the one metal that we set against photoemission (Yang et al., arXiv:2405.12575)."}, "notes": ["These values belong to the calculated collinear order, which may well not be the real one, and another order would have others.", "The remaining notes are on the crystal's structure and ground state.", "In our tests on five chlorides and bromides, the gap in r²SCAN with a U was up to 1.5 eV too narrow. We have tested no fluoride, whose gap may be several eV too narrow.", "r²SCAN+U can choose the wrong magnetic order, or give one to a crystal that really has none."], "caution": "Some of these results are doubtful; see the notes after them.", "structure": {"cell": {"a": 13.578, "b": 6.074, "c": 7.737, "beta": 122.29}, "sites": [["Tl", "8f", 0.1636, 0.5038, 0.4767], ["V", "4a", 0, 0, 0], ["F", "4e", 0, 0.8931, 0.25], ["F", "8f", 0.0493, 0.2868, 0.1169], ["F", "8f", 0.1584, 0.097, 0.6235]], "relaxed_in": "r²SCAN+U (U = 1 eV on V)", "starting_structure": "a calculated one from the Alexandria database"}, "values": {"is_altermagnet": true, "largest_spin_moment_within_a_sphere_μB": 1.52, "wave_type": "d", "mean_splitting_in_the_top_1_eV_of_filled_states_eV": 0.019, "mean_splitting_in_the_bottom_1_eV_of_empty_states_eV": 0.027, "largest_splitting_in_those_filled_states_eV": 0.072, "is_clearly_below_other_sorts_of_order": false, "best_other_order_less_best_altermagnet_meV_per_magnetic_atom": 0.0}, "ground_state": {"method": "r²SCAN+U", "program": "dft", "energy_above_hull_meV_per_atom": 0, "magnetic_order": "antiferromagnetic"}, "notes_on_the_results": {"notes": ["In the calculated order, spins are opposed in all of the V–V pairs at 3.87 Å. The real crystal's pattern can be another.", "It is an altermagnet, of d-wave type. No translation or inversion takes one spin's atoms to the other's, but a twofold rotation does. So the two spins' bands are split, with a sign that changes across two surfaces through Γ. Of the orders that were searched, the best that isn't an altermagnet lies within 0.5 meV per V of it, which is too close to rank. That compares the best order of each sort on the structure and k-points of the search's rougher runs, and so leaves out what each gains by relaxing. An order that alternates from cell to cell is no altermagnet. For each of the 5 distinct ways to double the cell, the one that is most like this order was also run, with no atom moved from this order's own relaxed structure. The lowest of those, which alternates across the (110) planes, lies within 0.5 meV per V of it, which is too close to rank. The energy that is given for the best other order counts the lowest of the doubled cells too.", "The splittings leave out spin–orbit coupling, and are between each band and the same band of the other spin at its k-point. A mean splitting is over a mesh of 251 k-points that is skewed to keep off the planes where symmetry allows no splitting. The largest splitting found in the top 1 eV of the filled states is 0.072 eV, between −0.08 and −0.01 eV from the valence top, at a point near k = (0.78, 0.33, −0.11). Bands are paired in order of energy, which understates a splitting where they cross. Here k is in the reciprocal axes of the conventional cell."]}, "run_times": {"this_property": ["r²SCAN+U single point with band energies (16 atoms, 144 k-points, bands at 125 k-points, spin-polarised): 33 s on 16 vCPUs (Intel Xeon).", "r²SCAN+U single point, 6 runs (spin-polarised): from 12 s (16 atoms, 96 k-points) to 70 s (32 atoms, 48 k-points) on 16 vCPUs, summing to 3.6 min.", "Together these used 67 vCPU-minutes."]}}